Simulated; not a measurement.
{"formula": "ZnGa2S4", "space_group": "I-4", "property": "surface energy and band edges", "of": {"face": "(1 1 0)", "termination": "half a plane of GaS2, with ZnGaS2 at 1.88 Å beneath it as cut"}, "method": {"name": "r²SCAN on a slab, with HSE06 for the band edges that are marked so", "program": "dft", "known_error": "In our tests on ten faces, ionisation energies were on average 0.4 eV off in HSE06 and 0.8 in r²SCAN, and up to 1.1 and 1.7 too low (MgO), and seven faces' affinities 0.3 and 0.4 eV off on average, and up to 0.9 and 1.2; the surface energy is untested."}, "notes": ["The band edges are the crystal's own, and leave out the face's states in the gap.", "The cut leaves half of one plane on each side, and a face that ends in a whole plane can have very different values.", "The cut breaks 5.1 Ga–S (2.28 to 2.29 Å) and 2.6 Zn–S (2.34 Å) bonds per nm², for the two new faces together.", "The slab is bare and stoichiometric. A learned potential (PET-OMat) chose its cut and starting positions, from which r²SCAN relaxed it, with its middle held. A reconstruction may have been missed.", "The remaining notes are on the crystal's structure and ground state.", "The gap in r²SCAN is typically 20 to 30% too narrow, by our tests."], "caution": "Some of these results are doubtful; see the notes after them.", "structure": {"cell": {"a": 5.311, "c": 10.399}, "sites": [["Zn", "2a", 0, 0, 0], ["Ga", "2b", 0, 0, 0.5], ["Ga", "2c", 0, 0.5, 0.25], ["S", "8g", 0.241, 0.2503, 0.6301]], "relaxed_in": "r²SCAN", "starting_structure": "a calculated one from the Materials Project", "slab": {"atoms": 84, "thickness_A": 22.5, "surface_cell": {"a": 7.51, "b": 10.4, "gamma": 90.0}}}, "values": {"surface_energy_J_per_m2": 0.74, "ionisation_energy_eV": 7.03, "electron_affinity_eV": 4.1, "ionisation_energy_hse06_eV": 7.45, "electron_affinity_hse06_eV": 3.91, "gap_at_face_eV": 1.92, "filled_surface_states_above_valence_top_eV": 0.89, "empty_surface_states_below_conduction_bottom_eV": 0.12, "tensile_surface_stress_averaged_over_directions_N_per_m": 0.4, "outer_atoms_move_out_from_slab_middle_A": {"S": -0.04, "Ga": -0.37}}, "ground_state": {"method": "r²SCAN", "program": "dft", "energy_above_hull_meV_per_atom": 0, "magnetic_order": "none"}, "notes_on_the_results": {"notes": ["Relaxing moves S atoms by up to 1.0 Å, so the values are of a face that has rearranged, and may no longer end as it was cut.", "Another cut of this face gives 0.69 J/m², as the mean of its two sides.", "Another cut of this face, which the learned potential puts about as low or lower, wasn't calculated to the end or failed a check."]}, "run_times": {"this_property": ["The learned potential PET-OMat, first guess at the structure, which DFT may not use (7 atoms): 18 s on 4 vCPUs (AMD EPYC).", "The learned potential PET-OMat, screening and relaxations of candidate slabs, 4 runs (at most 128 atoms): from 50 s (1 face) to 4.3 min (13 faces) on 16 vCPUs (AMD EPYC), summing to 7.6 min.", "r²SCAN single point, 17 runs: from 15 s (56 atoms, 2 k-points, cell with vacuum) to 3.1 min (42 atoms, 81 k-points, cell with vacuum) on 16 vCPUs (AMD EPYC), summing to 15 min.", "r²SCAN single point, 8 runs: from 9 s (7 atoms, 112 k-points) to 41 s (28 atoms, 8 k-points, cell with vacuum) on 4 vCPUs (AMD EPYC), summing to 2.6 min.", "r²SCAN relaxation in a fixed cell, 6 runs (cell with vacuum): from 19 s (28 atoms, 8 k-points, 4 steps) to 86 s (84 atoms, 6 k-points, 6 steps) on 16 vCPUs (AMD EPYC), summing to 4.7 min.", "r²SCAN single point with band energies, 3 runs (cell with vacuum): from 49 s (42 atoms, 8 k-points, bands at 18 k-points) to 2.6 min (84 atoms, 6 k-points, bands at 14 k-points) on 16 vCPUs (AMD EPYC), summing to 6.0 min.", "r²SCAN single point with band energies, 2 runs (7 atoms, bands at 1 k-point): 7 s (75 k-points) and 7 s (4×4×4 k-mesh) on 4 vCPUs (AMD EPYC).", "HSE06 single point with band energies (7 atoms, 75 k-points, bands at 3 k-points): 18 s on 16 vCPUs (AMD EPYC).", "HSE06 single point, 3 runs (cell with vacuum): from 5.9 min (56 atoms, 2 k-points) to 30 min (56 atoms, 4 k-points) on 16 vCPUs (AMD EPYC), summing to 43 min.", "Together these used 21 vCPU-hours.", "These runs were for 6 cuts of its faces together."]}}